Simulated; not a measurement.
{"material": "amorphous Si₇₉Al₁₁B₁₀ oxide", "nominal_atomic_percent": {"Al": 3.8, "B": 3.45, "O": 65.46, "Si": 27.29}, "how_its_cells_were_made": "The learned potential PET-MAD-S 1.6 cooled 6 melts of about 100 atoms (starting temperature 4300 to 4500 K) at 120 K/ps, with its pressure corrected to DFT's, to 45% of their starting temperature, and then to 300 K in a few ps. VASP, in r²SCAN+rVV10 without spin, then relaxed each glass's atoms and volume at 0 K. Springs kept the hot anions from pairing. So fast a quench leaves more disorder than a real glass has, and the composition may really crystallise or unmix.", "cell": "Number 3 of 6. One cell's values scatter about the glass's.", "atoms_in_the_cell": {"Al": 4, "B": 4, "O": 66, "Si": 27}, "structure": {"method": "A learned potential's quench, last relaxed in r²SCAN+rVV10 by our DFT code.", "cubic_cell_side_angstrom": 11.286, "positions_angstrom": {"Al": [[0.47, 10.53, 1.63], [8.67, 7.43, 8.51], [2.54, 0.8, 11.1], [0.12, 5.65, 4.92]], "B": [[10.33, 5.57, 9.62], [6.93, 2.98, 10.9], [11.1, 4.43, 0.44], [2.83, 6.58, 4.26]], "O": [[6.64, 0.37, 8.03], [2.37, 7.93, 9.6], [7.43, 8.69, 8.65], [6.31, 3.1, 0.83], [3.41, 3.02, 5.18], [6.43, 7.84, 2.46], [1.26, 0.91, 1.1], [10.71, 9.51, 6.34], [10.43, 5.02, 3.68], [4.04, 0.55, 0.59], [10.96, 2.02, 2.79], [8.47, 11.16, 10.07], [1.66, 9.1, 4.84], [10.77, 10.29, 3.04], [5.79, 10.7, 10.19], [6.85, 1.85, 10.18], [0.79, 3.57, 0.92], [8.65, 3.2, 2.76], [2.27, 2.48, 2.92], [9.96, 4.7, 1.11], [1.89, 9.69, 2.14], [4.9, 4.83, 6.54], [5.96, 10.24, 1.39], [4.97, 7.87, 9.44], [1.04, 7.69, 7.19], [2.24, 10.83, 9.95], [10.71, 1.18, 9.84], [1.83, 5.85, 4.77], [4.07, 6.68, 4.89], [5.12, 10.88, 6.01], [4.14, 0.77, 3.92], [7.05, 6.44, 0.25], [2.63, 7.37, 3.15], [4.86, 3.03, 3.02], [3.93, 9.52, 3.89], [8.19, 5.85, 2.62], [1.2, 0.6, 7.82], [3.19, 3.31, 7.75], [10.83, 7.45, 5.09], [8.81, 9.36, 4.65], [7.6, 4.07, 10.36], [9.85, 6.83, 9.62], [3.96, 9.23, 0.12], [11.22, 4.63, 6.31], [5.68, 5.33, 2.18], [0.78, 3.18, 8.57], [7.15, 6.3, 8.91], [8.79, 0.62, 3.41], [2.53, 2.22, 10.13], [5.77, 7.33, 6.92], [3.66, 6.65, 0.14], [10.66, 10.47, 0.26], [11.23, 5.02, 10.5], [8.89, 7.52, 6.79], [10.29, 2.26, 7.4], [2.64, 4.81, 9.82], [3.36, 6.85, 7.43], [3.85, 4.08, 0.82], [8.31, 9.63, 2.21], [9.29, 1.38, 0.85], [9.91, 4.73, 8.57], [2.66, 9.58, 7.61], [6.33, 10.23, 3.86], [3.9, 0.52, 8.09], [5.35, 2.2, 6.72], [5.23, 5.04, 10.1]], "Si": [[5.27, 0.65, 7.22], [9.37, 1.79, 2.45], [4.52, 6.4, 6.4], [2.4, 8.01, 7.99], [5.2, 3.87, 1.71], [9.57, 8.48, 5.74], [2.38, 3.39, 9.11], [10.77, 3.83, 7.57], [3.8, 5.14, 10.89], [6.78, 5.46, 10.28], [4.9, 10.54, 0.25], [6.74, 9.43, 2.5], [3.72, 7.96, 10.49], [4.23, 3.35, 6.53], [6.85, 6.39, 1.89], [9.77, 0.35, 10.93], [2.51, 8.96, 3.41], [4.89, 10.7, 4.42], [6.98, 0.34, 9.62], [0.63, 8.52, 5.87], [9.32, 4.7, 2.6], [1.0, 2.32, 1.95], [3.65, 2.29, 3.75], [0.08, 1.57, 8.44], [2.51, 11.02, 8.39], [9.22, 10.32, 3.36], [6.2, 7.69, 8.44]]}}, "density": {"method": "The volume that VASP's r²SCAN+rVV10 gave after the learned potential's quench.", "known_error": "It was 4% from the measured density (root mean square) in 45 oxide glasses and dense films.", "g_per_cm3": 2.27}, "thermal_conductivity": {"method": "Calculated by the harmonic theory of Allen and Feldman, in r²SCAN+rVV10 without spin, by our plane-wave PAW DFT code. That relaxed the cell's atoms again at its volume, to 0.003 eV/Å, and found its force constants by perturbation theory, at 500 eV and Γ. They were interpolated to 4×4×4 wavevectors, with the long-ranged forces of the Born charges. A mode's diffusivity sums its couplings to the others by the heat flux, and we gave that sum's delta function a Gaussian's standard deviation of 1.5 meV, which is four spacings of the lower half of the modes. The modes have Bose–Einstein statistics, and the structure is frozen at every temperature. Anharmonicity, the long free paths of sound waves, any electrons' heat and a film's interfaces are left out.", "known_error": "It usually reads low, and it failed its check on films. For about 55 bulk oxide glasses at room temperature, it gave a median 0.8 of the measured value, and 0.65 to 1.1 for eight in ten. About a quarter of those were measured as diffusivities, which we multiplied by our own heat capacities. For 19 oxide and nitride films the median was 0.8 too, but that range was 0.5 to 1.6, and it predicted the changes between one laboratory's films no better than assuming none. In–Zn and In–Ga–Zn oxides read 0.45 to 0.75, and no oxide of Hf or Zr could be checked. Other temperatures are nearly unchecked, and the cold values can be much lower still, as Si₃N₄'s was at 100 K.", "at_300_k_w_per_m_k": 0.858, "along_x_y_and_z_at_300_k_w_per_m_k": [0.811, 0.89, 0.873], "by_temperature_w_per_m_k": {"100 K": 0.419, "150 K": 0.588, "200 K": 0.707, "250 K": 0.794, "300 K": 0.858, "400 K": 0.946, "500 K": 1.0, "600 K": 1.04}}, "dielectric_response": {"method": "Perturbation theory in r²SCAN+rVV10 by our DFT code, on a shifted 2×2×2 mesh, with the ions' part from the harmonic modes at Γ. One soft mode can dominate that part in a cell.", "known_error": "These weren't themselves checked against measurements. In 356 oxide cells both constants were a median 2% above those of a method in VASP, whose static constant erred by about 25% against measured oxides. That one was 1.6 to 1.8 times too high for five of nine films with much La or Zr, and only 0.4 to 0.6 of the four highest measured constants, those of Nb₂O₅, SrTa₂O₆, LaLuO₃ and a bismuth borate.", "electronic_dielectric_constant": 2.2, "static_dielectric_constant": 4.04, "mean_born_charges_e": {"Al": 2.69, "B": 2.16, "O": -1.59, "Si": 3.17}}, "run_times": ["r²SCAN+rVV10 relaxation, perturbation theory with a field and Allen–Feldman sums in our DFT code (101 atoms): 529 s on 16 vCPUs (AMD EPYC)."]}